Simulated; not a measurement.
{"material": "amorphous SiO₂/largely crystalline HfO₂ with an oxide layer of Ce, at 10.9×10¹⁴ cations/cm²", "family": "thinner and thicker dipole layers between amorphous silica and largely crystalline hafnia", "design": {"dopant": "Ce", "codopant": null, "share": 50, "cations": 12}, "added_cations_1e14_per_cm2": {"Ce": 10.88}, "method": "Learned potentials made this structure. NEP89 quenched the two films, and PET-MAD relaxed them, and then, with every mass set to 25 u, melted the middle of the stack at 5000 K, held it at 3200 K for 4.5 ps, cooled it to 1400 K in 9 ps and then to 100 K, and relaxed it. r²SCAN at 500 eV (PAW, Γ point, dipole correction) then relaxed it for up to 12 steps, towards 0.12 eV/Å. Atoms tagged 0 stayed where the potentials put them, and those tagged 2 moved as one body. The undoped stacks' and crystalline oxides' values were calculated beforehand in the DFT code, with the same PAW files. A threshold shift is the vacuum step of a blank, which is the same stack with a layer of HfO₂, less this stack's. The blank's layer has as many cations as this one. What HSE06 adds to the blank is taken from a blank with eight. No cell was tested for whether bonds still join the silica to the hafnia.", "check_against_measurements": "At this dose the method failed its check. With La, Al and Y, mean shifts from the blank were 0.37 V off, where predicting no shift gives 0.29, though the three came out in the measured order. From the stack with no layer, which wasn't the check's zero, they were 0.20 V off. The measured values were interpolated or scaled from other doses, and the other elements and quantities are unchecked at this one. No measured shift was compared for Ce.", "limits": "There is no silicon channel, gate metal or fixed charge, and the layer was put at the interface by hand. The potentials have no explicit long-range electrostatics. PET-MAD's energies favour large dipoles more than r²SCAN's do, so it probably exaggerates differences between layers. The slab's free faces can set its gap. The melt's height is fixed by an assumed volume for each oxide, which the added thickness mostly repeats.", "note": "This is one small glass. Its step scatters from glass to glass by 0.6 to 1.2 V, depending on the layer, so only the mean of many is a prediction. A state's shares are as the DFT code divides it among the atoms, and another division would give other shares.", "zero_of_the_shifts": "The blank only adds HfO₂ to HfO₂, which should shift nothing, yet its vacuum step lies 0.41 ± 0.05 V from that of the stack with no layer, for an unknown cause. So the zero of these shifts is unsure by about that much, and those from the blank were mostly more negative than the measured ones.", "threshold_shift_of_all_cells_V": {"mean": -0.742, "standard_error": 0.063, "cells": 125, "mean_from_the_stack_with_no_layer": -0.341}, "r2SCAN": {"vacuum_step_hafnia_less_silica_eV": -1.762, "slab_gap_eV": 1.746, "highest_filled_state_shares": {"O": 0.85, "Si": 0.0, "Hf": 0.02, "Ce": 0.13}, "lowest_empty_state_shares": {"O": 0.04, "Si": 0.0, "Hf": 0.0, "Ce": 0.96}, "threshold_shift_V": -0.169, "largest_force_left_eV_per_angstrom": 0.292, "dopants": {"Ce": {"effective_coordination_number": 4.76, "oxygen_bond_angstrom": 2.223, "share_of_its_oxygens_on_Si": 0.47, "share_of_its_oxygens_on_Hf": 0.29}}, "Si_O_Si_bridges": 39, "oxygens_on_one_Si": 18, "O_O_bonds": 0}, "structure_from_the_learned_potentials": {"cell_angstrom": [10.5, 10.5, 31.0], "elements": "O O O Si O Si O Si O O O Si Si O Si O Si O O Si O O O Si Si O O O Si Si O Si O Si O Si O Si O Si O O Si O Si O O O O Si O O O O O O O O O O Si O Si O Si O O O O O Si O O O O O Hf O Hf Hf Hf Hf O O O O Hf O O Hf O O Hf O O Hf O O Hf O O O Hf O O O O Hf O Hf Hf O O O Hf O Hf O Hf O Hf O O Hf O O O O O O O O O O Hf Hf O Hf O Hf O O Hf O Ce O O O O Ce Ce Ce O O Ce O O O O Ce O Ce Ce Ce Ce O O O O O Ce O O O O O O O Ce O", "tags": "000101100101110000010110110111000110101010011011010010101100001101010001111121112211212122222212221121112121221222111212111222212112112122122112111111111111111111111111111111111111", "positions_angstrom": [[5.747, 2.725, 7.598], [1.735, 3.892, 5.63], [0.318, 4.396, 7.776], [6.078, 3.305, 9.094], [6.294, 5.914, 7.458], [6.281, 2.493, 11.994], [2.348, 4.524, 9.492], [0.259, 4.372, 6.149], [9.318, 0.576, 5.368], [0.338, 2.525, 12.158], [5.131, 6.697, 5.363], [9.455, 9.707, 10.571], [0.848, 4.992, 9.185], [9.178, 7.634, 13.952], [8.843, 1.992, 6.028], [10.344, 5.91, 5.746], [7.461, 5.685, 8.56], [9.013, 8.357, 6.008], [1.593, 8.544, 7.732], [6.867, 8.069, 10.406], [6.5, 4.325, 5.408], [5.487, 8.768, 9.861], [9.289, 9.73, 12.165], [5.953, 2.95, 6.009], [1.391, 8.119, 9.278], [4.928, 4.381, 9.452], [3.918, 0.04, 8.595], [1.268, 4.853, 12.461], [10.459, 4.112, 11.863], [4.16, 8.933, 8.954], [9.634, 3.344, 5.538], [9.035, 6.769, 6.21], [1.346, 0.962, 8.4], [3.662, 4.577, 10.45], [5.3, 0.578, 15.376], [6.416, 5.857, 5.829], [0.311, 8.898, 10.174], [2.049, 9.017, 6.25], [9.668, 0.703, 9.944], [10.226, 0.905, 8.431], [7.163, 6.56, 9.862], [4.352, 7.884, 7.701], [3.193, 3.701, 6.358], [0.915, 6.601, 9.229], [2.443, 6.093, 15.16], [0.735, 9.336, 5.392], [2.894, 8.43, 9.899], [9.434, 6.978, 18.523], [9.304, 1.963, 7.597], [4.52, 0.658, 13.954], [8.743, 6.346, 7.783], [9.842, 10.011, 7.704], [9.37, 4.751, 17.015], [4.4, 3.028, 5.445], [8.114, 9.004, 9.988], [3.531, 5.275, 6.839], [6.151, 2.284, 10.348], [2.97, 4.615, 14.751], [7.236, 1.981, 5.693], [2.794, 10.474, 6.357], [9.833, 9.723, 6.104], [7.792, 6.409, 5.255], [9.032, 9.233, 13.72], [4.342, 9.581, 13.509], [3.943, 6.858, 6.465], [0.802, 7.916, 20.025], [7.516, 4.09, 8.878], [3.88, 5.978, 11.247], [2.828, 7.73, 5.652], [3.059, 2.506, 7.48], [2.815, 0.906, 7.71], [2.952, 1.102, 14.181], [1.958, 9.81, 18.559], [2.365, 5.567, 21.742], [7.476, 7.961, 16.55], [3.887, 8.137, 20.025], [0.496, 5.626, 25.315], [9.49, 9.916, 18.147], [0.387, 0.812, 18.479], [0.641, 1.597, 21.624], [2.248, 8.29, 24.21], [7.495, 5.626, 25.315], [7.822, 10.213, 20.518], [10.282, 4.47, 10.288], [7.497, 6.878, 23.731], [5.698, 8.098, 22.026], [9.246, 8.289, 24.213], [7.034, 2.39, 19.834], [7.494, 4.154, 23.927], [5.743, 3.039, 24.217], [0.495, 9.405, 23.927], [9.244, 4.478, 25.742], [7.497, 0.374, 25.321], [7.494, 1.628, 23.739], [2.316, 0.37, 21.952], [0.496, 0.373, 25.321], [5.75, 9.727, 25.742], [2.246, 4.476, 25.745], [2.327, 4.159, 20.221], [4.034, 5.363, 19.852], [7.498, 9.407, 23.924], [9.107, 4.353, 12.705], [7.319, 6.786, 21.631], [5.778, 2.841, 22.058], [5.741, 1.67, 25.694], [9.259, 2.321, 21.994], [2.244, 6.918, 25.683], [0.64, 6.7, 21.646], [5.746, 6.921, 25.685], [3.994, 5.626, 25.313], [5.791, 4.118, 20.212], [3.992, 4.153, 23.925], [9.244, 9.725, 25.745], [9.247, 1.668, 25.694], [2.282, 9.455, 20.53], [9.254, 7.702, 21.887], [5.808, 9.41, 20.171], [2.243, 1.666, 25.696], [9.2, 8.783, 19.688], [5.743, 4.48, 25.739], [4.045, 1.532, 21.591], [5.662, 5.554, 21.738], [6.608, 7.778, 11.961], [2.244, 3.036, 24.22], [0.495, 6.878, 23.73], [3.996, 6.879, 23.73], [2.248, 9.724, 25.74], [1.173, 2.32, 19.817], [9.248, 6.919, 25.687], [0.198, 4.999, 20.721], [2.259, 8.066, 22.121], [0.495, 1.626, 23.738], [7.256, 7.854, 19.922], [4.021, 2.902, 20.097], [9.244, 3.038, 24.219], [4.022, 6.706, 21.486], [3.993, 1.627, 23.738], [5.748, 8.29, 24.211], [7.854, 5.027, 20.856], [3.998, 0.373, 25.32], [4.0, 9.406, 23.927], [5.693, 0.301, 21.722], [7.416, 1.455, 21.518], [0.496, 4.153, 23.928], [2.367, 3.158, 13.245], [0.516, 2.873, 14.79], [6.251, 4.053, 12.444], [10.246, 10.151, 14.409], [2.486, 7.335, 14.087], [7.325, 2.557, 17.397], [1.856, 9.54, 14.989], [3.961, 0.646, 17.672], [5.148, 1.621, 12.82], [7.698, 1.803, 12.371], [7.416, 5.773, 13.182], [2.237, 2.908, 22.084], [5.26, 2.274, 17.533], [5.479, 7.062, 14.168], [1.572, 4.868, 18.426], [4.308, 7.566, 12.578], [5.68, 9.86, 18.166], [0.822, 3.634, 16.696], [2.029, 7.385, 17.923], [9.277, 6.829, 16.164], [6.01, 8.926, 15.62], [0.935, 5.805, 15.776], [0.179, 10.432, 20.487], [7.62, 9.77, 14.292], [7.817, 5.522, 15.059], [6.9, 4.492, 18.481], [9.128, 4.836, 19.153], [3.515, 3.341, 11.474], [1.734, 1.516, 17.103], [3.954, 0.185, 19.996], [8.073, 2.342, 15.449], [0.81, 8.307, 16.439], [9.632, 2.383, 18.035], [3.403, 9.357, 16.323], [9.223, 1.921, 13.756], [3.278, 6.597, 16.498]]}, "structure_after_r2SCAN": {"cell_angstrom": [10.5, 10.5, 31.0], "elements": "O O O Si O Si O Si O O O Si Si O Si O Si O O Si O O O Si Si O O O Si Si O Si O Si O Si O Si O Si O O Si O Si O O O O Si O O O O O O O O O O Si O Si O Si O O O O O Si O O O O O Hf O Hf Hf Hf Hf O O O O Hf O O Hf O O Hf O O Hf O O Hf O O O Hf O O O O Hf O Hf Hf O O O Hf O Hf O Hf O Hf O O Hf O O O O O O O O O O Hf Hf O Hf O Hf O O Hf O Ce O O O O Ce Ce Ce O O Ce O O O O Ce O Ce Ce Ce Ce O O O O O Ce O O O O O O O Ce O", "tags": "000101100101110000010110110111000110101010011011010010101100001101010001111121112211212122222212221121112121221222111212111222212112112122122112111111111111111111111111111111111111", "positions_angstrom": [[5.747, 2.725, 7.598], [1.735, 3.892, 5.63], [0.318, 4.396, 7.776], [6.068, 3.335, 9.078], [6.294, 5.914, 7.458], [6.347, 2.592, 11.971], [2.336, 4.545, 9.488], [0.259, 4.372, 6.149], [9.318, 0.576, 5.368], [0.311, 2.552, 12.098], [5.131, 6.697, 5.363], [9.484, 9.711, 10.558], [0.832, 5.006, 9.181], [9.163, 7.603, 13.999], [8.843, 1.992, 6.028], [10.344, 5.91, 5.746], [7.461, 5.685, 8.56], [9.013, 8.357, 6.008], [1.593, 8.544, 7.732], [6.912, 8.078, 10.383], [6.5, 4.325, 5.408], [5.49, 8.752, 9.888], [9.336, 9.692, 12.155], [5.953, 2.95, 6.009], [1.408, 8.118, 9.274], [4.922, 4.425, 9.397], [3.918, 0.04, 8.595], [1.291, 4.859, 12.422], [10.451, 4.15, 11.853], [4.169, 8.933, 8.952], [9.634, 3.344, 5.538], [9.035, 6.769, 6.21], [1.346, 0.962, 8.4], [3.671, 4.618, 10.412], [5.482, 0.656, 15.245], [6.416, 5.857, 5.829], [0.342, 8.914, 10.17], [2.049, 9.017, 6.25], [9.679, 0.71, 9.948], [10.226, 0.905, 8.431], [7.156, 6.57, 9.849], [4.352, 7.884, 7.701], [3.193, 3.701, 6.358], [0.905, 6.613, 9.224], [2.552, 6.111, 15.071], [0.735, 9.336, 5.392], [2.909, 8.427, 9.893], [9.982, 7.157, 18.541], [9.304, 1.963, 7.597], [4.624, 0.701, 13.87], [8.743, 6.346, 7.783], [9.842, 10.011, 7.704], [9.573, 4.911, 17.143], [4.4, 3.028, 5.445], [8.144, 9.019, 9.954], [3.531, 5.275, 6.839], [6.143, 2.342, 10.346], [2.966, 4.576, 14.732], [7.236, 1.981, 5.693], [2.794, 10.474, 6.357], [9.833, 9.723, 6.104], [7.792, 6.409, 5.255], [9.192, 9.2, 13.714], [4.419, 9.651, 13.376], [3.943, 6.858, 6.465], [1.345, 8.258, 19.908], [7.516, 4.09, 8.878], [3.913, 6.013, 11.212], [2.828, 7.73, 5.652], [3.059, 2.506, 7.48], [2.815, 0.906, 7.71], [3.069, 1.118, 14.2], [2.429, 10.237, 18.435], [2.84, 5.969, 21.712], [7.688, 8.092, 16.643], [4.441, 8.567, 19.967], [0.999, 6.037, 25.206], [10.051, 10.153, 18.032], [0.842, 1.133, 18.43], [1.12, 1.923, 21.543], [2.75, 8.701, 24.101], [7.998, 6.038, 25.206], [8.316, 10.679, 20.308], [10.255, 4.513, 10.284], [8.0, 7.29, 23.622], [6.21, 8.518, 21.92], [9.748, 8.701, 24.104], [7.685, 3.026, 19.717], [7.997, 4.566, 23.818], [6.245, 3.45, 24.108], [0.998, 9.816, 23.818], [9.747, 4.89, 25.633], [8.0, 0.785, 25.212], [7.996, 2.039, 23.63], [2.835, 0.743, 21.79], [0.998, 0.784, 25.212], [6.253, 10.138, 25.633], [2.748, 4.888, 25.636], [2.768, 4.537, 20.206], [4.373, 5.808, 19.77], [8.001, 9.818, 23.815], [9.144, 4.466, 12.742], [7.811, 7.217, 21.512], [6.268, 3.242, 21.936], [6.243, 2.082, 25.584], [9.753, 2.745, 21.86], [2.746, 7.33, 25.574], [1.134, 7.113, 21.579], [6.248, 7.333, 25.576], [4.497, 6.037, 25.204], [6.196, 4.56, 20.113], [4.495, 4.564, 23.816], [9.746, 10.136, 25.636], [9.75, 2.08, 25.584], [2.838, 9.83, 20.357], [9.753, 8.136, 21.774], [6.296, 9.809, 20.006], [2.746, 2.078, 25.587], [9.685, 9.14, 19.616], [6.246, 4.892, 25.63], [4.547, 1.921, 21.47], [6.138, 5.988, 21.6], [6.726, 7.804, 11.956], [2.746, 3.447, 24.111], [0.998, 7.289, 23.621], [4.498, 7.29, 23.62], [2.751, 10.135, 25.631], [1.467, 2.75, 19.767], [9.751, 7.331, 25.578], [0.671, 5.352, 20.802], [2.747, 8.48, 22.009], [0.998, 2.037, 23.629], [7.754, 8.281, 19.806], [4.475, 3.327, 20.007], [9.746, 3.449, 24.11], [4.491, 7.128, 21.411], [4.495, 2.038, 23.629], [6.251, 8.701, 24.102], [8.341, 5.498, 20.679], [4.5, 0.785, 25.211], [4.503, 9.817, 23.817], [6.205, 0.726, 21.543], [7.912, 1.919, 21.341], [0.998, 4.564, 23.819], [2.367, 3.116, 13.146], [0.658, 2.763, 14.708], [6.322, 4.153, 12.433], [10.511, 10.014, 14.311], [2.661, 7.311, 13.96], [7.46, 3.607, 16.925], [2.133, 9.504, 14.904], [4.347, 0.984, 17.484], [5.2, 1.728, 12.782], [7.763, 1.905, 12.333], [7.493, 5.814, 13.331], [2.713, 3.277, 21.975], [5.568, 2.641, 17.278], [5.666, 7.137, 14.179], [1.832, 5.168, 18.431], [4.484, 7.592, 12.517], [6.024, 10.065, 17.959], [1.088, 3.762, 16.513], [2.177, 7.376, 17.884], [9.446, 6.96, 16.332], [6.236, 9.059, 15.651], [1.02, 5.929, 15.669], [0.634, 10.76, 20.417], [7.888, 9.938, 14.332], [7.804, 5.454, 15.307], [6.936, 5.079, 18.328], [9.748, 4.741, 19.312], [3.564, 3.376, 11.432], [2.208, 1.95, 17.103], [4.46, 0.622, 19.824], [8.184, 2.556, 15.264], [1.057, 8.371, 16.408], [10.144, 2.626, 17.814], [3.696, 9.442, 16.206], [9.306, 1.81, 13.73], [3.41, 6.608, 16.382]]}, "run_times": ["melt and quench of 2 cells with the learned potential PET-MAD, 64 runs (180 atoms): 2,544 to 5,465 s each on 4 vCPUs (AMD EPYC, Intel Xeon).", "r²SCAN relaxation, 127 runs (180 atoms): 558 to 12,392 s each on 16 vCPUs (AMD EPYC, Intel Xeon).", "HSE06 single point, 4 runs (180 atoms): 775 to 987 s each on 16 vCPUs (AMD EPYC, Intel Xeon)."]}